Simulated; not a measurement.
{"formula": "Y4ZrSi3", "space_group": "P-31m", "property": "magnetic ground state among collinear orders", "method": {"name": "r²SCAN", "program": "dft", "known_error": "On metals with no moment on V to Ni or in an f shell in our tests, it told rightly whether a magnet has a net moment or is an antiferromagnet in 4 of 7, gave moments to 7 of 18 that have no magnetic order, and made weak magnets' moments several times too large. Its competing phases and elements may have used any of our builds. Put on one zero, their energies agreed within 0.13 meV per atom in nine of ten, but about one magnetic run in fifty ended in another state."}, "notes": ["The moments are spins alone, and a site's is that within a sphere whose radius is about 0.4 of its atom's shortest bond.", "The polarisation is averaged over about 0.1 eV.", "This is the lowest state found from six collinear starts."], "caution": "Some of these results are doubtful; see the notes after them.", "structure": {"cell": {"a": 8.347, "c": 6.223}, "sites": [["Y", "2c", "1/3", "2/3", 0], ["Y", "6k", 0.2455, 0, 0.2564], ["Zr", "2d", "1/3", "2/3", 0.5], ["Si", "6k", 0.3987, 0, 0.724]], "relaxed_in": "r²SCAN", "starting_structure": "a calculated one from the Materials Project"}, "values": {"magnetic_order": "ferromagnetic", "kind_of_order_is_decided_in_this_method": false, "net_moment_μB_per_formula_unit": 0.14, "magnetisation_T": 0.009, "site_moments_μB": {"Zr": 0.08}, "spin_polarisation_at_fermi_level_percent": 9}, "ground_state": {"method": "r²SCAN", "program": "dft", "energy_above_hull_meV_per_atom": 38}, "notes_on_the_results": {"notes": ["Its moments are too faint for the states to be ranked, so the kind of order isn't decided.", "DFT often gives a metal weak moments that the real one lacks, so this one's may not be real."]}}